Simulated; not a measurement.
{"formula": "NaI", "space_group": "Fm-3m", "property": "the optical frequencies, with the atoms that move in each", "method": {"name": "lattice dynamics at Γ, starting from the crystal as relaxed in BLYP", "program": "our DFT code", "run_in": "BLYP", "as_run": ["Our DFT code calculated the vibrations at Γ by perturbation theory in BLYP, for the relaxed crystal."], "in_general": "The harmonic frequencies at the zone centre of the primitive cell are calculated in the ground state's own method and magnetic order, for a metal or an insulator. They leave out the longitudinal shift, anharmonicity and the rest of the zone, so they can't show that a crystal is stable. Against 15 or more crystals' measurements, r²SCAN's and HSE06's highest frequency was typically 2 or 3% off, more if soft. Our DFT code gives the force constants, or VASP the forces on displaced atoms, from which our own scripts take them. The scripts impose the crystal's symmetry and the acoustic sum rule, and find the modes."}, "notes": ["Our DFT code calculated the vibrations at Γ by perturbation theory in BLYP, for the relaxed crystal."], "structure": {"cell": {"a": 6.663}, "sites": [["Na", "4a", 0, 0, 0], ["I", "4b", 0.5, 0.5, 0.5]], "relaxed_in": "BLYP", "starting_structure": "a measured one from the Crystallography Open Database"}, "values": {"lowest_optical_vibration_at_Γ_in_cm⁻¹": 82, "highest_vibration_at_Γ_without_the_longitudinal_shift_in_cm⁻¹": 82}, "notes_on_the_results": {"notes": ["Optical vibrations at Γ in cm⁻¹: 82 (×3). Its kinetic energy is 85% Na and 15% I. In a polar crystal these are the transverse frequencies.", "Each element's frequency in cm⁻¹, if one of its atoms moved in every primitive cell, all in step, with the other atoms held, as a root mean square over sites and directions: Na 76 and I 32. The root mean square of all the frequencies at Γ, with the three acoustic ones as zero, is 58 cm⁻¹."]}, "run_times": {"this_calculation": ["Our DFT code, BLYP DFPT Γ-point phonons with their ground state (2 atoms, 5×5×5 k-mesh): 2 s on 4 vCPUs (Intel Xeon)."]}}